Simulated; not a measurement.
{"formula": "BaYFeO4", "space_group": "Pnma", "property": "band gap and magnetic moments under pressure", "method": {"name": "r²SCAN+U (U = 2.5 eV on Fe), from cells of slightly less and more volume with the shape and atoms relaxed, at 0 K", "program": "dft", "known_error": "In our tests of r²SCAN on nine mostly stiff crystals without moments, the gap's dE/d ln V was on average 1.0 eV from the measured one and its dE/dP 7 meV per GPa, though a soft crystal's error per GPa can be many times that, and those tests say nothing of a magnet's slopes."}, "notes": ["The remaining notes are on the crystal's structure and ground state.", "In our tests on oxides, the gap in r²SCAN with a U missed measured ones by 0.5 eV on average, and was about as often too wide as too narrow.", "r²SCAN+U can choose the wrong magnetic order, or give one to a crystal that really has none."], "caution": "Some of these results are doubtful; see the notes after them.", "structure": {"cell": {"a": 13.164, "b": 5.701, "c": 10.267}, "sites": [["Ba", "4c", 0.0856, 0.25, 0.1042], ["Ba", "4c", 0.2881, 0.25, 0.8264], ["Y", "4c", 0.0854, 0.25, 0.4856], ["Y", "4c", 0.3569, 0.25, 0.1903], ["Fe", "4c", 0.0309, 0.25, 0.7842], ["Fe", "4c", 0.3101, 0.25, 0.477], ["O", "4c", 0.2094, 0.25, 0.3177], ["O", "4c", 0.4126, 0.25, 0.6162], ["O", "8d", 0.0065, 0.0097, 0.6403], ["O", "8d", 0.1112, 0.0012, 0.8686], ["O", "8d", 0.2179, 0.0092, 0.5577]], "relaxed_in": "r²SCAN+U (U = 2.5 eV on Fe)", "starting_structure": "a measured one from the Crystallography Open Database"}, "values": {"gap_slope_with_pressure_meV_per_GPa": -1.8, "gap_slope_with_log_volume_eV": 0.25, "least_direct_gap_slope_with_log_volume_eV": -0.76, "log_moment_slope_with_log_volume": 0.14, "hydrostatic_bulk_modulus_GPa": 140}, "ground_state": {"method": "r²SCAN+U", "program": "dft", "energy_above_hull_meV_per_atom": 0, "band_gap_eV": 2.61, "magnetic_order": "ferrimagnetic"}, "notes_on_the_results": {"notes": ["With 2% less and more volume (steps of 0.02 in ln V), and the shape and atoms relaxed, in the same magnetic order, the pressure changes by +2.92 and −2.67 GPa, which is a bulk modulus of 140 GPa. Each 1% of volume changes a by 0.38%, b by 0.29% and c by 0.34%.", "The r²SCAN+U gap changes by −8 meV when squeezed and by +2 meV when stretched, so dE/d ln V is 0.25 eV and dE/dP is −1.8 meV per GPa. The two sides differ, so that slope is rough.", "The least direct gap changes by +13 meV when squeezed and by −17 meV when stretched, so its dE/d ln V is −0.76 eV and its dE/dP is 5.4 meV per GPa.", "The integral of the spin density's size, which is 0.67 μB per atom, changes by −0.27% when squeezed and by +0.28% when stretched, so d ln m/d ln V is 0.14.", "A slope of under 1 eV in the volume is within the method's error, so even its sign is unsure."]}, "run_times": {"this_property": ["r²SCAN+U relaxation in a fixed cell, 6 runs (56 atoms, 60 k-points, spin-polarised): from 1.7 min (3 steps) to 2.4 min (5 steps) on 16 vCPUs (AMD EPYC), summing to 12 min.", "r²SCAN+U single point with band energies, 3 runs (56 atoms, 60 k-points, bands at 71 k-points, spin-polarised): 2.3 to 2.5 min each on 16 vCPUs (AMD EPYC), summing to 7.1 min.", "Together these used 5.1 vCPU-hours."]}}